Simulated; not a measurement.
{"step": "Si–H → bare Si + H on a nearby anion", "site": "a dangling bond on Si, backed by three N", "place": "1.0 Å into the amorphous Si₃N₄ from interface 2, the N face, (000-1), of Al₀.₂₅Ga₀.₇₅N under Si₃N₄", "stack": "Si₃N₄ on the polar faces of Al₀.₂₅Ga₀.₇₅N", "series": ["the step X–H → bare X + H on a nearby anion (X is the site's own atom), at the dangling bonds in a stack of Si₃N₄ on the polar faces of Al₀.₂₅Ga₀.₇₅N", "X–H → bare X + H on a nearby anion (X is the site's own atom), at the dangling bond that H168 leaves in a stack of Si₃N₄ on the polar faces of Al₀.₂₅Ga₀.₇₅N, and in stacks of the same bonding, by the channel's share of Al"], "model": "The clean cell has 292 atoms and is 11.5 × 11.5 Å in the plane. It repeats 12 Å of Al₀.₂₅Ga₀.₇₅N and 11 Å of amorphous Si₃N₄, with no vacuum. In the plane the Al₀.₂₅Ga₀.₇₅N has r²SCAN's lattice constant of GaN (a = 3.184 Å). About a quarter of each plane's cations are Al, at random, but its band edges are an ordered alloy's. The film is one small network of about 3.0 g/cm³, which stands in for the glass. 10% of its atoms are H, which its band edges and permittivity leave out. Interface 1 has ten Ga–N and three Al–N bonds to the film. Interface 2 has seven N–Si bonds to the film, with three threefold N atoms left unbonded to it. Both faces' bonding was chosen by counting electrons, to fill every bond and to offset the crystal's polarisation. In r²SCAN the highest filled level, which lies mostly on N in the film, is 0.5 eV over the channel's valence edge. The cell has one twofold N atom, five fourfold N atoms and one fivefold Si atom. The cell has the bonds of a model of Si₃N₄ on the polar faces of GaN. That is one of 48 networks that were annealed by switching bonds under a model of springs, with 21 H atoms on chosen sorts of site. The learned potential PET-MAD relaxed the lowest, and r²SCAN chose among eight for a low energy, a clean gap, a small field in the channel and a usual density. The cell was aged until 47 anneals and pushes with PET-MAD proposed nothing that r²SCAN put 0.01 eV lower. r²SCAN then relaxed its atoms and its period. A real interface has many local structures, and this is only one.", "method": "Plane-wave PAW DFT in our DFT code, with waves that fade out about a cutoff of 510 eV and end at 561, the one k-point (¼, ¼, ¼) and 0.01 eV of Gaussian smearing. A model of springs sketched routes for this step, with its possible partners and the sides from which they meet. A learned potential followed those, and proposed 4 routes. The meta-GGA r²SCAN took a single point at each one's top, and relaxed the ends of each, with all atoms free in a fixed lattice. It ran a climbing-image nudged elastic band of five inner images on 2 of them, and the one with about the lowest top is given, with a preference for the named bonds and for low ends. The screened hybrid HSE06 then relaxed that route's ends and band again. The values in the double range-separated hybrid HISS are single points on HSE06's structures. The values in the GGA RPBE are single points on r²SCAN's structures. The periodic images of each stage's fitted dipole are removed by this study's own model of layered dielectrics. Every functional's start, top and end were solved with a search for lower electronic states. This is one step at one site of one model, and another mechanism can be lower. The energies have no vibrations, tunnelling or temperature.", "known_errors": "Against 10 measured activation energies of H₂'s reaction with dangling bonds and of the H's loss, with zero-point terms, HSE06 was 0.35 eV off on average (16% of their size). That missed our marks, but beat predicting no change between like cases. The others' mean misses were: HISS 0.36 eV (17%), r²SCAN 0.39 eV (18%). At the Si and Ge of a channel, its barriers counted from H₂ in the gas were on average 0.33 eV too low (21%), and its energies to free an H atom 0.48 eV too high (18%). Some of the measured barriers count from H₂ dissolved in the oxide, which could move that first error by 0.1 eV (6%) either way. Those are all in Si, SiGe, SiC or SiO₂, and no other material's, passivant's or step's energy was checked. In 162 cases drawn at random, a wider search from another seed found a top over 0.1 eV lower in r²SCAN for 11, by up to 1.05 eV (65% of its barrier). In 124 cases, VASP's r²SCAN barrier on the same structures differed by 0.01 eV on average (0.9%).", "conventions": "The reaction energy is the end's less the start's. Each is this route's own local minimum, with the reactants or the products side by side, and their lowest form can lie well under it. Atoms keep their numbers in the clean stack, but for added ones and the site's own H, which follow those, and z runs across the layers. Each near atom is given in one periodic image, so a bond may cross the cell's edge. An IAO charge is an atom's charge in our DFT code's intrinsic atomic orbitals.", "bonds_in_HSE06": {"broken": ["Si167–N248", "Si167–H293"], "formed": ["N248–H293"]}, "barrier_eV": {"HSE06": 2.89, "HISS": 3.14, "r²SCAN": 2.8, "RPBE": 2.68}, "reverse_barrier_eV": {"HSE06": 1.37, "HISS": 1.39, "r²SCAN": 1.2, "RPBE": 1.35}, "reaction_energy_eV": {"HSE06": 1.51, "HISS": 1.75, "r²SCAN": 1.6, "RPBE": 1.33}, "agreement_of_the_functionals": {"spread_of_the_barrier": "0.46 eV, or 16% of HSE06's barrier", "all_give_the_reaction_energy_one_sign": true}, "paths": {"HSE06": {"distance_along_it_angstrom": [0.0, 0.87, 1.71, 2.44, 3.37, 4.21, 4.95], "uncorrected_energy_eV": [0.0, 0.82, 2.89, 1.91, 1.74, 1.59, 1.52], "lengths_angstrom": {"Si167–N248": [1.81, 1.96, 2.47, 2.94, 3.57, 3.59, 3.45], "Si167–H293": [1.48, 1.45, 1.59, 2.33, 2.66, 2.83, 3.17], "N248–H293": [2.64, 2.18, 1.46, 1.03, 1.01, 1.01, 1.02]}}, "r²SCAN": {"distance_along_it_angstrom": [0.0, 0.86, 1.72, 2.58, 3.34, 4.31, 4.94], "uncorrected_energy_eV": [0.0, 0.85, 2.8, 1.94, 1.82, 1.65, 1.6], "lengths_angstrom": {"Si167–N248": [1.81, 1.99, 2.54, 3.15, 3.6, 3.57, 3.4], "Si167–H293": [1.48, 1.44, 1.59, 2.45, 2.69, 2.92, 3.13], "N248–H293": [2.64, 2.17, 1.47, 1.02, 1.02, 1.02, 1.02]}}}, "hydrogen's_vibrations_in_r²SCAN": {"moving_atoms_with_all_others_held": ["H293"], "harmonic_modes_per_cm": {"start": [783, 940, 2194], "top": ["1135i", 1058, 1639], "end": [567, 1199, 3307]}, "zero_point_energy_to_add_eV": {"barrier": {"H": -0.076, "D": -0.054}, "reverse_barrier": {"H": -0.147, "D": -0.104}, "reaction_energy": {"H": 0.072, "D": 0.051}}}, "rates": {"about": "Estimates as (kT/h) exp(−barrier/kT), with any zero-point term above, and with no entropy or tunnelling. They are for atoms that already lie as at that end, so the supply of a reactant isn't in them. A barrier under 0.15 eV has none, nor has a path with no top between its ends, or an end that is held or that lies over a dip. The isotope ratio is from the harmonic partition functions of the modes above. An error of 0.1 eV is a factor of 18 at 125 °C, and of 6 at 400 °C.", "forward at 125 °C": {"log10_per_second": {"HSE06": -22.7, "HISS": -25.9, "r²SCAN": -21.6, "RPBE": -20.0}, "spread_in_decades": 5.9, "rate_over_that_with_D_for_every_moving_H": 2.1}, "forward at 400 °C": {"log10_per_second": {"HSE06": -7.9, "HISS": -9.8, "r²SCAN": -7.2, "RPBE": -6.3}, "spread_in_decades": 3.5, "rate_over_that_with_D_for_every_moving_H": 1.7}, "reverse at 125 °C": {"log10_per_second": {"HSE06": -2.6, "HISS": -2.8, "r²SCAN": -0.4, "RPBE": -2.3}, "spread_in_decades": 2.4, "rate_over_that_with_D_for_every_moving_H": 3.9}, "reverse at 400 °C": {"log10_per_second": {"HSE06": 4.0, "HISS": 3.8, "r²SCAN": 5.3, "RPBE": 4.1}, "spread_in_decades": 1.5, "rate_over_that_with_D_for_every_moving_H": 2.4}}, "electrons_in_HSE06": {"gap of Al₀.₂₅Ga₀.₇₅N, eV": 3.72, "start": {"iao_charges": {"H293": -0.17, "Si167": 1.28, "N248": -1.08}}, "top": {"iao_charges": {"H293": 0.12, "Si167": 0.96, "N248": -1.06}, "localised orbitals over the valence edge of Al₀.₂₅Ga₀.₇₅N": [{"eV": 0.9, "spin": "both", "filling": 1.0, "largest_shares": {"N248": 0.22, "Si167": 0.2, "H293": 0.15, "N8": 0.06}}, {"eV": 4.46, "spin": "both", "filling": 0.0, "largest_shares": {"Si167": 0.12, "H293": 0.04, "N248": 0.04, "H163": 0.03}}]}, "end": {"iao_charges": {"H293": 0.31, "Si167": 0.69, "N248": -1.02}, "localised orbitals over the valence edge of Al₀.₂₅Ga₀.₇₅N": [{"eV": 1.56, "spin": "both", "filling": 1.0, "largest_shares": {"Si167": 0.45, "N8": 0.09, "N5": 0.09}}]}}, "ends_in_HSE06": {"start": [{"atom": "H293", "bonds_angstrom": {"Si167": 1.476}}, {"atom": "Si167", "bonds_angstrom": {"H293": 1.476, "N259": 1.753, "N8": 1.757, "N248": 1.807}, "bond_angles_degrees": [103.7, 106.6, 109.6, 110.7, 111.5, 114.5]}, {"atom": "N248", "bonds_angstrom": {"Si219": 1.74, "Si189": 1.776, "Si167": 1.807}, "bond_angles_degrees": [109.1, 120.1, 130.0]}], "end": [{"atom": "H293", "bonds_angstrom": {"N248": 1.018}}, {"atom": "Si167", "bonds_angstrom": {"N259": 1.787, "N8": 1.958}, "bond_angles_degrees": [104.2]}, {"atom": "N248", "bonds_angstrom": {"H293": 1.018, "Si219": 1.688, "Si189": 1.737}, "bond_angles_degrees": [107.3, 109.9, 132.6]}]}, "near_atoms_in_HSE06_angstrom": {"start": {"H293": [-1.16, 0.69, 0.26], "N248": [0.72, -1.13, -0.1], "Si167": [-0.86, -0.7, 0.66], "Si189": [0.48, -1.39, -1.84], "N273": [-1.2, -0.54, -2.11], "Si219": [2.33, -1.05, 0.55], "N8": [-0.83, -0.63, 2.41], "H174": [1.33, 1.88, 1.56], "N259": [-2.12, -1.81, 0.13], "N246": [2.92, 0.58, 0.08], "Si195": [-1.73, -2.08, -1.52], "H163": [-1.65, 2.43, 1.55], "N10": [2.25, -1.25, 2.33], "Si227": [-2.35, 0.83, -2.46], "N235": [-0.23, -2.96, -1.91], "N271": [-1.73, 2.48, -2.01], "N257": [1.73, -1.02, -2.93], "N11": [-1.68, 2.38, 2.56], "Al23": [-2.16, 0.61, 3.1], "Ga20": [-1.24, -2.47, 3.05], "N244": [3.48, -2.42, 0.25], "N7": [0.07, -3.68, 2.45], "N5": [-3.82, 0.15, 2.61], "Ga25": [1.82, -3.16, 2.89], "H184": [0.94, -4.63, 0.2]}, "top, those over 0.1 Å from the start": {"H293": [0.0, 0.0, 0.0], "N248": [0.88, -1.13, -0.25], "Si167": [-1.28, -0.52, 0.79], "N8": [-0.94, -0.63, 2.49], "N259": [-2.24, -1.79, 0.14], "N257": [1.71, -1.05, -3.05], "Al23": [-2.2, 0.64, 3.2]}, "end, those over 0.1 Å from the start": {"H293": [0.42, -1.98, 0.3], "N248": [0.96, -1.3, -0.22], "Si167": [-2.12, -0.16, 0.84], "Si219": [2.46, -1.06, 0.52], "N8": [-1.01, -0.56, 2.41], "N259": [-2.45, -1.76, 0.12], "H163": [-1.69, 2.33, 1.62], "Al23": [-2.14, 0.67, 3.27], "N5": [-3.71, 0.1, 2.47]}}, "other_routes_in_r²SCAN": ["Its top lies 0.95 eV under the given one's, and in it Si167–N248 also breaks and N179–Si189 also forms."], "run_times": ["r²SCAN relaxation in our DFT code (292 atoms): 58 s on 16 vCPUs (AMD EPYC).", "r²SCAN single point with a search for lower states in our DFT code, 4 runs (292 atoms): 137 to 586 s each on 16 vCPUs (AMD EPYC, AMD EPYC 9755, Intel Xeon).", "sketches of the reaction's routes from a model of springs: 5 s on 2 vCPUs (AMD EPYC).", "searches for saddles and their ends with a learned potential, and not DFT (292 atoms): 32 s on one shared H100.", "r²SCAN single point in our DFT code, 4 runs (292 atoms): 39 to 143 s each on 16 vCPUs (AMD EPYC, Intel Xeon).", "r²SCAN relaxation of a reaction's end in our DFT code, 8 runs (292 atoms): 105 to 335 s each on 16 vCPUs (Intel Xeon, Intel Xeon 6975P-C).", "r²SCAN elastic band in our DFT code, 2 runs (292 atoms): 1,264 to 1,557 s each on 16 vCPUs (Intel Xeon).", "HSE06 relaxation in our DFT code (292 atoms): 342 s on 16 vCPUs (AMD EPYC).", "HSE06 single point with a search for lower states in our DFT code (292 atoms): 37 s on one H200.", "HSE06 relaxation of a reaction's end in our DFT code (292 atoms): 297 s on 16 vCPUs (AMD EPYC 9R45).", "HSE06 relaxation of a reaction's end in our DFT code (292 atoms): 18 s on one H100.", "HSE06 elastic band in our DFT code (292 atoms): 100 s on one H100.", "HSE06 single point with a search for lower states in our DFT code, 3 runs (292 atoms): 697 to 1,186 s each on 32 vCPUs (AMD EPYC, AMD EPYC 9755, Intel Xeon).", "HISS single point with a search for lower states in our DFT code, 3 runs (292 atoms): 1,015 to 1,498 s each on 32 vCPUs (AMD EPYC 9755, Intel Xeon).", "HISS single point with a search for lower states in our DFT code (292 atoms): 59 s on one H200.", "RPBE single point with a search for lower states in our DFT code, 4 runs (292 atoms): 109 to 317 s each on 16 vCPUs (AMD EPYC, Intel Xeon).", "r²SCAN displacements of hydrogen in our DFT code, 3 runs (292 atoms): 259 to 314 s each on 16 vCPUs (Intel Xeon)."]}